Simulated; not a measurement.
{"material": "amorphous SiO₂/largely crystalline HfO₂ with an oxide layer of 50% B and 50% In", "family": "dipole layers between amorphous silica and largely crystalline hafnia", "design": {"dopant": "B", "codopant": "In", "share": 50}, "added_cations_1e14_per_cm2": {"B": 3.63, "In": 3.63}, "method": "Learned potentials made this structure. NEP89 quenched the two films, and PET-MAD relaxed them, and then, with every mass set to 25 u, melted the middle of the stack at 5000 K, held it at 3200 K for 4.5 ps, cooled it to 1400 K in 9 ps and then to 100 K, and relaxed it. r²SCAN at 500 eV (PAW, Γ point, dipole correction) then relaxed it for up to 12 steps, towards 0.12 eV/Å. Atoms tagged 0 stayed where the potentials put them, and those tagged 2 moved as one body. The undoped stacks' and crystalline oxides' values were calculated beforehand in the DFT code, with the same PAW files. A threshold shift is the vacuum step of a blank, which is the same stack with a layer of HfO₂, less this stack's.", "check_against_measurements": "This method missed its check: for six elements, differences between mean shifts were 0.32 V off, where 0.25 was allowed and predicting no change gives 0.44. That supports a large change's direction, and not its size. The other quantities are unchecked. No measured shift was compared for B. No measured shift was compared for In.", "limits": "There is no silicon channel, gate metal or fixed charge, and the layer was put at the interface by hand. The potentials have no explicit long-range electrostatics. PET-MAD's energies favour large dipoles more than r²SCAN's do, so it probably exaggerates differences between layers. The slab's free faces can set its gap. The melt's height is fixed by an assumed volume for each oxide, which the added thickness mostly repeats.", "note": "This is one small glass. Its step scatters from glass to glass by 0.6 to 1.2 V, depending on the layer, so only the mean of many is a prediction. A state's shares are as the DFT code divides it among the atoms, and another division would give other shares.", "zero_of_the_shifts": "The blank only adds HfO₂ to HfO₂, which should shift nothing, yet its vacuum step lies 0.26 ± 0.05 V from that of the stack with no layer, for an unknown cause. So the zero of these shifts is unsure by about that much, and those from the blank were mostly more negative than the measured ones. This layer's mean shift is negative from the blank and positive from the stack with no layer, so the calculation doesn't show which way it moves a threshold.", "threshold_shift_of_all_cells_V": {"mean": -0.071, "standard_error": 0.074, "cells": 126, "mean_from_the_stack_with_no_layer": 0.189}, "r2SCAN": {"vacuum_step_hafnia_less_silica_eV": -1.204, "slab_gap_eV": 3.524, "highest_filled_state_shares": {"O": 0.96, "Si": 0.0, "Hf": 0.04, "B": 0.0, "In": 0.0}, "lowest_empty_state_shares": {"O": 0.58, "Si": 0.04, "Hf": 0.06, "B": 0.01, "In": 0.31}, "threshold_shift_V": 0.288, "largest_force_left_eV_per_angstrom": 0.11, "dopants": {"B": {"effective_coordination_number": 2.95, "oxygen_bond_angstrom": 1.373, "share_of_its_oxygens_on_Si": 0.27, "share_of_its_oxygens_on_Hf": 0.55}, "In": {"effective_coordination_number": 4.65, "oxygen_bond_angstrom": 2.091, "share_of_its_oxygens_on_Si": 0.57, "share_of_its_oxygens_on_Hf": 0.36}}, "Si_O_Si_bridges": 41, "oxygens_on_one_Si": 14, "O_O_bonds": 0}, "structure_from_the_learned_potentials": {"cell_angstrom": [10.5, 10.5, 29.0], "elements": "O O O O O O O O O O Si O O Si O Si O Si Si Si O O Si O Si Si O O O O O O O O O Si Si Si Si O O O O Si Si Si Si O O O O O O Si O Si Si Si O Si Si O O O Si O O O O O O O O O Hf O O Hf O O O O Hf Hf O Hf Hf O O O O O O O Hf Hf Hf O O O Hf O O O O Hf O O O O O Hf Hf O O O O Hf O O O Hf Hf O O Hf Hf O O O Hf O Hf O O Hf Hf O Hf O Hf O O O O O O B O In O In B O O O B O B O O In In O", "tags": "11111101011001100110110011000111111010000000110010101101010001010100000021221212222211112112111112211221111222121222221121212211222221111121221111111111111111111111", "positions_angstrom": [[9.8, 4.452, 10.846], [6.079, 6.587, 13.048], [9.754, 10.02, 10.95], [1.46, 0.506, 9.896], [0.104, 4.206, 13.273], [1.434, 5.728, 14.798], [4.453, 9.65, 6.796], [1.359, 8.331, 15.469], [8.537, 1.467, 6.347], [8.754, 6.866, 10.747], [4.692, 5.949, 12.383], [7.376, 3.233, 5.034], [0.946, 4.693, 7.036], [3.708, 3.073, 12.462], [5.887, 0.256, 10.69], [6.876, 3.673, 8.957], [5.668, 2.308, 6.559], [8.275, 1.679, 13.819], [1.652, 2.082, 10.319], [7.638, 4.477, 6.075], [7.431, 4.741, 10.002], [6.989, 2.119, 9.401], [7.037, 1.801, 5.819], [3.736, 7.984, 8.854], [1.339, 4.161, 14.302], [0.008, 10.308, 9.553], [4.227, 7.091, 6.448], [0.634, 2.072, 6.627], [2.06, 8.692, 6.929], [10.336, 10.272, 16.116], [4.741, 4.318, 12.328], [4.436, 6.296, 10.81], [9.151, 0.369, 13.372], [0.469, 2.287, 11.423], [9.753, 8.236, 13.045], [10.15, 5.696, 7.059], [9.141, 9.61, 12.378], [1.544, 3.213, 7.365], [5.978, 0.838, 9.206], [6.539, 0.26, 5.442], [0.088, 8.867, 8.761], [5.784, 6.479, 8.424], [7.687, 3.846, 7.573], [4.573, 2.698, 7.685], [6.076, 9.371, 11.473], [4.962, 7.224, 9.612], [0.469, 8.68, 7.179], [9.09, 5.178, 5.934], [5.978, 8.252, 10.319], [5.279, 3.87, 8.599], [5.117, 9.288, 12.73], [10.352, 9.984, 6.404], [3.016, 2.555, 11.075], [1.378, 9.769, 16.277], [9.738, 0.863, 8.534], [9.969, 3.389, 12.034], [5.798, 6.813, 6.817], [8.894, 5.478, 9.995], [4.536, 1.378, 8.641], [9.944, 0.983, 6.933], [3.575, 8.362, 7.266], [7.592, 9.104, 12.107], [6.461, 5.6, 5.988], [2.594, 3.573, 13.513], [6.073, 9.755, 6.658], [8.601, 2.765, 12.63], [9.519, 5.755, 8.553], [6.605, 8.215, 6.506], [3.15, 3.108, 7.024], [6.627, 10.364, 8.074], [1.504, 2.949, 8.953], [10.481, 7.232, 6.662], [4.612, 1.311, 22.149], [7.596, 6.148, 18.31], [1.11, 8.032, 23.538], [1.107, 9.286, 21.955], [4.213, 7.761, 19.422], [6.359, 5.447, 22.438], [4.132, 8.968, 15.325], [1.112, 6.56, 22.151], [6.358, 4.072, 23.908], [8.106, 9.288, 21.956], [9.859, 5.449, 22.438], [4.612, 2.78, 23.54], [6.372, 7.091, 16.162], [9.848, 6.656, 18.59], [9.174, 2.14, 17.262], [9.572, 5.352, 20.093], [8.109, 6.563, 22.148], [7.748, 9.067, 15.043], [2.811, 10.314, 20.318], [1.113, 4.034, 21.958], [1.039, 7.525, 19.457], [6.322, 0.238, 20.387], [7.707, 5.499, 16.227], [1.055, 9.56, 19.764], [1.837, 3.494, 17.412], [2.861, 1.632, 23.966], [2.859, 4.073, 23.917], [1.622, 9.584, 17.857], [8.052, 4.152, 19.617], [9.855, 1.634, 23.966], [2.861, 6.884, 23.966], [6.333, 4.936, 20.319], [8.365, 2.208, 19.243], [2.672, 6.539, 18.766], [8.737, 4.141, 17.486], [6.359, 9.324, 23.914], [8.11, 1.316, 22.14], [4.61, 6.562, 22.147], [3.692, 7.006, 17.096], [9.857, 0.198, 22.439], [4.715, 9.694, 19.741], [6.358, 6.881, 23.965], [9.859, 6.884, 23.964], [4.616, 9.287, 21.953], [4.607, 4.035, 21.957], [2.859, 0.198, 22.438], [3.261, 2.641, 18.773], [9.209, 8.615, 18.728], [1.109, 1.31, 22.155], [4.587, 3.984, 19.907], [4.611, 8.032, 23.538], [9.936, 0.111, 20.28], [2.86, 9.325, 23.907], [8.11, 2.782, 23.534], [8.774, 9.178, 16.636], [5.553, 2.503, 18.964], [8.11, 4.04, 21.952], [6.364, 1.631, 23.963], [8.109, 8.032, 23.539], [9.858, 4.075, 23.91], [6.362, 0.195, 22.438], [3.005, 5.248, 20.224], [1.158, 5.362, 17.939], [5.748, 7.134, 18.05], [8.065, 10.359, 19.521], [6.699, 1.342, 13.754], [1.11, 2.783, 23.542], [0.49, 2.145, 17.928], [2.86, 5.445, 22.443], [9.854, 9.325, 23.911], [9.414, 7.084, 16.597], [4.821, 5.123, 18.186], [3.629, 4.008, 16.462], [4.866, 0.66, 15.079], [3.566, 6.571, 13.318], [3.824, 10.305, 15.332], [1.029, 3.307, 15.622], [8.049, 6.817, 12.579], [8.13, 0.336, 17.574], [3.052, 7.088, 15.178], [5.355, 1.288, 13.956], [6.023, 4.412, 16.249], [4.494, 1.816, 13.058], [6.468, 8.879, 18.674], [4.815, 4.457, 16.887], [2.548, 0.221, 15.641], [4.414, 1.819, 18.589], [8.566, 5.916, 14.398], [8.67, 2.18, 15.3], [10.362, 7.05, 14.657], [5.933, 8.451, 14.415], [4.404, 0.517, 18.273]]}, "structure_after_r2SCAN": {"cell_angstrom": [10.5, 10.5, 29.0], "elements": "O O O O O O O O O O Si O O Si O Si O Si Si Si O O Si O Si Si O O O O O O O O O Si Si Si Si O O O O Si Si Si Si O O O O O O Si O Si Si Si O Si Si O O O Si O O O O O O O O O Hf O O Hf O O O O Hf Hf O Hf Hf O O O O O O O Hf Hf Hf O O O Hf O O O O Hf O O O O O Hf Hf O O O O Hf O O O Hf Hf O O Hf Hf O O O Hf O Hf O O Hf Hf O Hf O Hf O O O O O O B O In O In B O O O B O B O O In In O", "tags": "11111101011001100110110011000111111010000000110010101101010001010100000021221212222211112112111112211221111222121222221121212211222221111121221111111111111111111111", "positions_angstrom": [[9.763, 4.397, 10.794], [6.014, 6.545, 12.992], [9.732, 10.009, 10.949], [1.453, 0.478, 9.88], [0.002, 4.144, 13.221], [1.322, 5.666, 14.736], [4.453, 9.65, 6.796], [1.238, 8.253, 15.444], [8.537, 1.467, 6.347], [8.773, 6.852, 10.747], [4.629, 5.902, 12.344], [7.376, 3.233, 5.034], [0.946, 4.693, 7.036], [3.648, 3.035, 12.444], [5.884, 0.24, 10.678], [6.876, 3.673, 8.957], [5.668, 2.308, 6.559], [8.172, 1.648, 13.757], [1.622, 2.054, 10.3], [7.638, 4.477, 6.075], [7.408, 4.759, 9.995], [6.99, 2.12, 9.407], [7.037, 1.801, 5.819], [3.736, 7.984, 8.854], [1.24, 4.1, 14.242], [-0.008, 10.297, 9.553], [4.227, 7.091, 6.448], [0.634, 2.072, 6.627], [2.06, 8.692, 6.929], [10.192, 10.2, 16.01], [4.687, 4.272, 12.314], [4.394, 6.252, 10.772], [9.07, 0.341, 13.361], [0.414, 2.236, 11.38], [9.697, 8.209, 13.044], [10.15, 5.696, 7.059], [9.098, 9.581, 12.368], [1.544, 3.213, 7.365], [5.978, 0.838, 9.206], [6.539, 0.26, 5.442], [0.088, 8.867, 8.761], [5.784, 6.479, 8.424], [7.687, 3.846, 7.573], [4.573, 2.698, 7.685], [6.044, 9.353, 11.456], [4.944, 7.203, 9.605], [0.469, 8.68, 7.179], [9.09, 5.178, 5.934], [5.958, 8.216, 10.323], [5.279, 3.87, 8.599], [5.066, 9.28, 12.696], [10.352, 9.984, 6.404], [2.979, 2.52, 11.054], [1.234, 9.71, 16.214], [9.738, 0.863, 8.534], [9.892, 3.327, 11.974], [5.798, 6.813, 6.817], [8.884, 5.471, 9.983], [4.536, 1.378, 8.641], [9.944, 0.983, 6.933], [3.575, 8.362, 7.266], [7.555, 9.074, 12.08], [6.461, 5.6, 5.988], [2.513, 3.549, 13.463], [6.073, 9.755, 6.658], [8.508, 2.704, 12.542], [9.519, 5.755, 8.553], [6.605, 8.215, 6.506], [3.15, 3.108, 7.024], [6.627, 10.364, 8.074], [1.504, 2.949, 8.953], [10.481, 7.232, 6.662], [4.356, 1.224, 22.085], [7.401, 6.104, 18.252], [0.854, 7.945, 23.475], [0.851, 9.199, 21.892], [4.024, 7.664, 19.396], [6.103, 5.36, 22.374], [3.995, 8.888, 15.254], [0.856, 6.473, 22.087], [6.102, 3.986, 23.845], [7.85, 9.201, 21.892], [9.603, 5.362, 22.375], [4.356, 2.693, 23.476], [6.169, 7.007, 16.104], [9.642, 6.59, 18.555], [8.951, 2.099, 17.203], [9.335, 5.287, 20.051], [7.853, 6.476, 22.085], [7.625, 8.967, 15.002], [2.567, 10.241, 20.259], [0.857, 3.948, 21.895], [0.833, 7.485, 19.399], [6.07, 0.162, 20.327], [7.511, 5.436, 16.164], [0.805, 9.514, 19.701], [1.629, 3.451, 17.357], [2.605, 1.546, 23.902], [2.603, 3.987, 23.853], [1.421, 9.553, 17.807], [7.815, 4.086, 19.566], [9.599, 1.547, 23.902], [2.606, 6.797, 23.903], [6.092, 4.88, 20.256], [8.131, 2.14, 19.184], [2.46, 6.494, 18.72], [8.52, 4.094, 17.448], [6.103, 9.237, 23.85], [7.854, 1.229, 22.076], [4.354, 6.476, 22.083], [3.5, 6.973, 17.066], [9.601, 0.111, 22.376], [4.472, 9.614, 19.686], [6.102, 6.795, 23.902], [9.604, 6.797, 23.901], [4.36, 9.2, 21.89], [4.351, 3.948, 21.894], [2.603, 0.111, 22.375], [3.042, 2.581, 18.678], [9.009, 8.569, 18.679], [0.853, 1.224, 22.092], [4.354, 3.923, 19.842], [4.355, 7.945, 23.474], [9.686, 0.056, 20.229], [2.604, 9.238, 23.844], [7.854, 2.695, 23.471], [8.643, 9.118, 16.587], [5.329, 2.44, 18.895], [7.854, 3.953, 21.889], [6.108, 1.544, 23.899], [7.853, 7.946, 23.476], [9.602, 3.989, 23.846], [6.106, 0.108, 22.374], [2.768, 5.174, 20.158], [0.943, 5.318, 17.879], [5.554, 7.077, 18.008], [7.821, 10.325, 19.451], [6.605, 1.275, 13.719], [0.854, 2.697, 23.479], [0.263, 2.116, 17.856], [2.604, 5.359, 22.379], [9.599, 9.238, 23.847], [9.253, 7.02, 16.566], [4.622, 5.064, 18.136], [3.42, 4.0, 16.398], [4.767, 0.57, 15.042], [3.499, 6.536, 13.269], [3.705, 10.228, 15.284], [0.91, 3.228, 15.544], [7.988, 6.792, 12.545], [7.96, 0.271, 17.495], [2.934, 7.004, 15.128], [5.261, 1.214, 13.928], [5.832, 4.346, 16.209], [4.403, 1.769, 13.048], [6.244, 8.835, 18.603], [4.618, 4.411, 16.836], [2.427, 0.148, 15.593], [4.196, 1.752, 18.515], [8.438, 5.862, 14.372], [8.533, 2.197, 15.228], [10.238, 6.979, 14.655], [5.802, 8.363, 14.372], [4.172, 0.444, 18.22]]}, "run_times": ["melt and quench of 2 cells with the learned potential PET-MAD, 64 runs (164 atoms): 2,041 to 6,182 s each on 4 vCPUs (AMD EPYC, Intel Xeon).", "r²SCAN relaxation, 128 runs (164 atoms): 115 to 1,090 s each on 16 vCPUs (AMD EPYC, Intel Xeon).", "HSE06 single point, 4 runs (164 atoms): 442 to 849 s each on 16 vCPUs (AMD EPYC, Intel Xeon)."]}